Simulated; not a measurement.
{"formula": "GaSe", "space_group": "C2/m", "property": "point defect", "of": {"defect": "Se vacancy", "site": ["Se", "4i", 0.3423, 0, 0.9418]}, "method": {"name": "r²SCAN+rVV10 supercell at one k-point, searched from several starting structures in PBEsol, corrected for its size, and set against HSE06's band edges", "program": "VASP 6.6.1, with our DFT code for the band edges and the permittivity, and pydefect 0.10.1 for the correction", "known_error": "Seven anion vacancies' levels were 0.6 eV from measured ones on average; formation energies were 0.5 eV off for Schottky and Frenkel pairs, nearly all in halides, and a like calculation of neutral oxygen vacancies was 0.8 eV off."}, "notes": ["Charges from +2 to −4 were calculated, in a supercell of 48 atoms whose images lie 10.0 Å apart. There, at one mean-value k-point, away from Γ, VASP relaxed 24 defect structures with PBEsol, and then, with r²SCAN+rVV10, the best at each charge that the defect held. A relaxation stops, often at its first step in the second functional, once it is predicted to gain under 4 meV more in the first or 8 meV in the second, and that gain is counted. One that runs out of steps may have up to 50 meV left. The size correction (after Kumagai and Oba) uses a static permittivity of 6.2 to 11.2 by axis. Of three sites it is on the one that is lowest at a charge of 0, by 0.07 and 0.19 eV in PBEsol. Its other charges were started only there, and on another site its levels may differ.", "The remaining notes are on the crystal's structure and ground state.", "The gap in r²SCAN+rVV10 is typically 20 to 30% too narrow, by our tests."], "caution": "Some of these results are doubtful; see the notes after them.", "values": {"host_band_gap_eV": 2.15, "stable_charges": [2, 0, -1, -2], "further_charges_may_be_stable": true, "transition_levels": [{"charges": "+2/0", "above_valence_band_eV": 0.09, "below_conduction_band_eV": 2.07}, {"charges": "0/-1", "above_valence_band_eV": 1.5, "below_conduction_band_eV": 0.65}, {"charges": "-1/-2", "above_valence_band_eV": 1.76, "below_conduction_band_eV": 0.4}], "formation_energy_with_fermi_level_at_valence_band_top_eV": {"+2": 1.43, "+1": 1.62, "0": 1.6, "-1": 3.11, "-2": 4.86, "-3": 7.65}, "formation_energy_with_fermi_level_in_mid_gap_eV": 1.6, "growth_for_these_energies": {"favours_the_defect": "most", "chemical_potentials_from_elements_at_0_K_eV": {"Se": -1.32}, "in_equilibrium_with": ["elemental Ga"]}, "opposite_growth": {"chemical_potentials_from_elements_at_0_K_eV": {"Se": -0.83}, "in_equilibrium_with": ["solid Ga₇Se₁₀ (structure by analogy)"], "adds_to_formation_energy_eV": 0.49}, "unpaired_electrons": {"+2": 0, "0": 0, "-1": 1, "-2": 0}, "capture_of_a_carrier": {"charge_before": -1, "captures": "hole", "zero_phonon_line_eV": 1.5, "relaxation_energy_eV": 0.41, "mean_phonon_energy_meV": 18, "huang_rhys_factor": 23.1, "classical_barrier_to_nonradiative_capture_eV": 0.73, "emission_peak_if_radiative_eV": 1.09, "emission_width_at_300_K_eV": 0.35}}, "structure": {"cell": {"a": 16.601, "b": 3.757, "c": 9.818, "beta": 104.74}, "sites": [["Ga", "4i", 0.0665, 0, 0.0876], ["Ga", "4i", 0.2539, 0, 0.699], ["Ga", "4i", 0.3623, 0, 0.5754], ["Se", "4i", 0.0441, 0, 0.3296], ["Se", "4i", 0.3438, 0, 0.3202], ["Se", "4i", 0.3423, 0, 0.9418]], "relaxed_in": "r²SCAN+rVV10", "starting_structure": "a calculated one from the Alexandria database"}, "ground_state": {"method": "r²SCAN+rVV10", "program": "our DFT code", "energy_above_hull_meV_per_atom": 17, "magnetic_order": "none"}, "notes_on_the_results": {"notes": ["Aligned by the mean electrostatic potential, HSE06's valence-band top lies 0.21 eV below r²SCAN+rVV10's, and its conduction-band bottom 0.27 eV above r²SCAN+rVV10's, whose gap is 1.68 eV with the supercell's settings. Unless it is said below, a deep level stays put while those edges move, so its depth changes by that edge's shift.", "The level (+2/0) takes more than one electron at once (negative U), and there the charge +1 lies 0.11 eV higher.", "At a charge of 0, its 3 nearest Ga (at first 2.47 Å away) move about 0.25 Å inwards. At a charge of −1, with one unpaired electron and 44% of the atoms' spin on two Ga, its 3 nearest Ga (at first 2.47 Å away) move by 0.3 to 0.5 Å inwards. At a charge of +2, its 3 nearest Ga (at first 2.47 Å away) move about 0.45 Å outwards. At a charge of −2, its 3 nearest Ga (at first 2.47 Å away) move by 0.3 to 0.7 Å inwards.", "At a charge of −1 the defect can capture a hole from the valence-band top, which frees 1.50 eV. The atoms then move, by 5.4 amu^½ Å in mass-weighted distance, and give 0.41 eV to phonons, so the emission peaks at 1.09 eV. Of that relaxation, 0.06 eV is the correction for the cell's size, mostly for the ions' polarisation beyond it. The motion and its forces are only those within the cell. By the forces that set off that motion, the phonons' mean energy is 18 meV, and so the Huang–Rhys factor is 23. That makes the band 0.20 eV wide at half its height in the cold, and 0.35 eV at 300 K. The two states' parabolas cross 0.73 eV up, which is the classical barrier to capture without light. Any error in HSE06's gap passes into these energies. Stiff modes rule the phonons' mean energy, so the Huang–Rhys factor is a lower bound. In our tests in GaN, this method's emission peaks were 0.15 to 0.9 eV too low.", "That near the valence-band top, and at so high a charge, (+2/0) may not lie in the gap at all, given the error of the correction for the cell's size.", "A separate search, for the crystal's doping limits, found this defect lower, with a formation energy at the valence-band top of 1.23 eV at a charge of +2 and 4.69 eV at −2, though perhaps on another site. So a stable charge or a level may be missing or wrong here.", "With the Fermi level at the valence-band top, the formation energy is 10.36 eV at a charge of −4. By these runs that charge is never stable, and in a larger cell the defect may not keep it.", "The size correction reaches 2.1 eV, so the energy at a charge of −3 is less sure. The level (+2/0) lies inside r²SCAN's own valence band, and would leave the gap if it moved with that edge to HSE06's.", "The remaining notes are on the crystal's structure and ground state.", "The crystal lies 17 meV per atom above another structure of this formula, a measured one (COD 2105478) in space group P-6m2."]}, "run_times": {"this_property": ["Our DFT code, r²SCAN single point, 2 runs (12 atoms): 20 s (36 k-points) and 36 s (144 k-points) on 4 vCPUs (AMD EPYC).", "Our DFT code, r²SCAN single point with band energies (12 atoms, 36 k-points, bands at 61 k-points): 8 s on 16 vCPUs (AMD EPYC).", "Our DFT code, r²SCAN single point with band energies (12 atoms, 36 k-points, bands at 5 k-points): 16 s on 4 vCPUs (AMD EPYC).", "Our DFT code, HSE06 single point with band energies (12 atoms, 36 k-points, bands at 3 k-points): 1.9 min on 16 vCPUs (Intel Xeon).", "Our DFT code, r²SCAN single point with band energies (12 atoms, 60 k-points, bands at 4 k-points): 12 s on 4 vCPUs (Intel Xeon).", "Our DFT code, r²SCAN DFPT Γ-point phonons, permittivity and Born charges with their ground state (12 atoms, 60 k-points, further k-points of its own for the field's response): 95 s on 16 vCPUs (Intel Xeon).", "pydefect, finite-size charge corrections, 26 runs: 2 to 3 s each on 4 vCPUs, summing to 60 s.", "Its runs, timed or not, include those on the perfect crystal, and any on an element, but not those behind its hull of competing phases."]}}